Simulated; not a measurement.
{"step": "chain-C6* → CCCC* + C2*", "abbreviations": {"chain-C6": "a chain of bare carbon atoms, C6"}, "face": "Ru(10-15)", "about": "Part of a survey of atoms and small clusters of C, B, Si and P, some with N or O, which a precursor or co-reactant might leave in the thermal atomic layer deposition of Ru on itself. The slab was cut from the crystal at rev-vdW-DF2's lattice (a = 2.711, c = 4.276 Å), and is 7.2 Å thick, with its lowest 50% of atoms held. It has narrow (0001) terraces, between steps of both close-packed sorts. In rev-vdW-DF2's tests of this slab with Cl, CO and an adatom, a finer k-mesh than the energies' moved an energy of adsorption by up to 0.01 eV (0.6%), a wider cell (where the site was the same) by 0.01 eV (0.6%), and more held layers by 0.13 eV (7.0%), where the percentages are of those energies' mean size.", "method": "Plane-wave PAW DFT in our DFT code. rev-vdW-DF2 made the structures and vibrations, from starts that learned potentials proposed, and r²SCAN+rVV10, optB88-vdW and RPBE are single points on those structures. optB88-vdW is close kin to rev-vdW-DF2, so their agreement shows little, and RPBE has no dispersion, so it binds large fragments too weakly. A star marks what is adsorbed. Each fragment is alone in its cell on a clean face, where a film that grows is crowded and rough. Energies are electronic, with no zero-point energy unless they say so. The slab is Ru80, with its lowest 40 atoms held, in a cell of 1.35 nm² by 22.5 Å, with a dipole correction. Its k-mesh is 2×2 shifted for structures and 3×3 for energies, which are extrapolated from a Gaussian smearing of 0.2 eV. Each energy had a search for lower electronic states. rev-vdW-DF2's also tested for a magnet, and the other methods have spin only where it found one. Wavenumbers are with the slab held still, so by the reduced mass the stretch of a bond to one of its atoms is too low, by up to about half where that atom is much the lighter. Reactants and products are each at their lowest found, and apart, from runs that aren't among those timed here. Atoms count as bonded within 1.22 times the sum of their covalent radii plus 0.1 Å, and hollows of different stacking aren't told apart.", "search": "The learned potential PET-MAD began 18 scans and 40 guesses with the bonds half made, and refined the lowest, which it also tried at 24 other places. Another learned potential climbed from 32 copies of the lowest tops. DFT tried 2 of the lowest paths, and a lower one may exist. Moves between sites and conformers are taken to be faster than the step. One calculator jumped between all these structures, which is the likely cause of any warning on its trajectory's energy.", "known_errors": ["Against 15 barriers of small molecules on Ru, Rh, Ir and NiAl, derived from measurements (three are those of functionals that match molecular beams, one of them RPBE), the mean absolute error was 0.41 eV (46% of the mean size) in rev-vdW-DF2, 0.50 (55%) in r²SCAN+rVV10, 0.35 (39%) in optB88-vdW and 0.16 (18%) in RPBE. On average rev-vdW-DF2 put the 7 from the gas 0.56 eV (77%) too low, the 5 splittings on the surface 0.29 eV (31%) too low and the 3 recombinations 0.28 eV (22%) too high. In rev-vdW-DF2, 29 differences between them of over 0.2 eV (0.87 on average) were 58% off, and 86% had the right sign. So rev-vdW-DF2 missed our pass mark (0.2 eV and 25%, with differences under 50% off and 85% right in sign). RPBE met it. Trends between faces are barely tested. No measured case had a halogen, a precursor or a large ligand, or was on Mo or a silicide.", "No measured case had B, Si, P, a bare cluster or a C–C scission, and the error in an energy of formation grows with each atom.", "A random 162 steps were searched again on PET-MAD alone, about three times as hard and from another seed. In rev-vdW-DF2 its top was over 0.1 eV lower (about 14% of a typical barrier) in 24, and that much higher in 11. Only 10 of the lower ones were converged saddles that lead to the products, and those were at most 0.5 eV lower.", "As a test of the program alone, VASP made r²SCAN+rVV10 single points on the same structures for 1099 steps of smaller fragments without spin. Its barriers differed from our DFT code's by a mean 0.004 eV (0.6% of their mean size), and by at most 0.03."], "outcome": "The top is a saddle that was converged on DFT's forces, with a negative curvature along its mode. DFT relaxations from its two sides gave the structures before and after it. Those could stop at 0.05 eV/Å, so either may be a shelf and no true minimum.", "top_above_the_reactants_eV": {"rev-vdW-DF2": 0.89, "r²SCAN+rVV10": 0.96, "optB88-vdW": 0.92, "RPBE": 0.95, "range": "0.07 eV, 8% of their mean size (0.07 eV without RPBE)"}, "reaction_energy_eV": {"rev-vdW-DF2": -0.81, "r²SCAN+rVV10": -0.83, "optB88-vdW": -0.74, "RPBE": -0.79, "range": "0.09 eV, 11% of their mean size (0.09 eV without RPBE)", "signs": "agree"}, "rates": {"about": "By transition-state theory, at kT/h over the highest in free energy of the top and the two sides, with no tunnelling, diffusion or count of equivalent paths. Where two fragments meet, a constant is per site, and is to be multiplied by both coverages. The adsorbate's atoms vibrate harmonically on a rigid slab, with imaginary modes and those under 50 cm⁻¹ raised to that, which understates the entropy of what is loosely bound.", "°C": [200, 300, 400], "forward": {"rev-vdW-DF2_zero_point_change_to_the_top_eV": -0.07, "rev-vdW-DF2_prefactor_over_the_top_at_300_°C_per_s": "8.4e+12", "log10_rate_constant_per_s": {"rev-vdW-DF2": [4.2, 5.7, 6.9], "r²SCAN+rVV10": [3.5, 5.2, 6.4], "optB88-vdW": [3.8, 5.5, 6.6], "RPBE": [3.6, 5.3, 6.5], "range": [0.7, 0.5, 0.5], "range_without_RPBE": [0.7, 0.5, 0.5]}}, "backward": {"rev-vdW-DF2_zero_point_change_to_the_top_eV": 0.0, "rev-vdW-DF2_prefactor_over_the_top_at_300_°C_per_s": "4.5e+12", "log10_rate_constant_per_s": {"rev-vdW-DF2": [-5.5, -2.3, -0.1], "r²SCAN+rVV10": [-6.4, -3.0, -0.7], "optB88-vdW": [-5.1, -2.0, 0.2], "RPBE": [-5.8, -2.6, -0.3], "range": [1.3, 1.0, 0.9], "range_without_RPBE": [1.3, 1.0, 0.9]}}}, "in_rev-vdW-DF2": {"apart": {"chain-C6*": "C to 4 Ru (×2); C to 2 Ru (×4)", "C2*": "C to 3 Ru; C to 4 Ru", "CCCC*": "C to 4 Ru (×2); C to 2 Ru (×2)"}, "along_the_path": {"before": {"eV_against_the_top_on_the_structures_mesh": -0.83, "parting_C2–C3_Å": 1.45, "bonded": "C to 4 Ru; C to 2 Ru (×4); C to 3 Ru"}, "top": {"eV_against_the_top_on_the_structures_mesh": 0.0, "parting_C2–C3_Å": 1.94, "bonded": "C to 4 Ru; C to 2 Ru (×3); C to 3 Ru (×2)"}, "after": {"eV_against_the_top_on_the_structures_mesh": -0.97, "parting_C2–C3_Å": 2.85, "bonded": "C to 4 Ru; C to 3 Ru (×3); C to 2 Ru (×2)"}}, "at_the_top": {"bonds_to_the_slab_Å": {"C1–Ru(s)": [2.01, 2.09, 2.4, 2.46], "C2–Ru(s)": [2.05, 2.11], "C3–Ru(s)": [2.0, 2.07, 2.46], "C4–Ru(s)": [2.15, 2.28], "C5–Ru(s)": [2.07, 2.21], "C6–Ru(s)": [2.01, 2.02, 2.16]}, "own_bonds_Å": {"C1–C2": 1.38, "C3–C4": 1.43, "C4–C5": 1.41, "C5–C6": 1.42}, "bader_charge_e": -2.1, "bader_charges_e": {"C1": -0.47, "C2": -0.34, "C3": -0.32, "C4": -0.27, "C5": -0.26, "C6": -0.45}, "work_function_eV": {"clean": 4.87, "with_it": 5.05}, "d_band_centre_of_the_bonded_atoms_when_clean_eV": -1.47, "largest_move_of_a_slab_atom_Å": 0.16, "wavenumbers_cm-1": "565i 196 267 334 362 397 429 441 462 475 482 490 564 606 912 1093 1225 1263", "structure_Å": "C1 0.00 0.00 0.36; C2 -1.25 -0.59 0.31; C3 -1.09 -2.52 0.21; C4 0.04 -3.28 0.61; C5 0.20 -4.69 0.62; C6 -0.60 -5.69 0.03; Ru(s) -0.95 1.22 -1.48; Ru(s) -0.65 -1.46 -1.51; Ru(s) 1.32 1.45 -0.10; Ru(s) 1.64 -1.21 -0.10; Ru(s) -3.05 -0.38 -0.63; Ru(s) -0.34 -4.15 -1.46; Ru(s) -2.83 -3.05 -0.64; Ru(s) 1.98 -3.90 -0.09; Ru(s) -0.03 -6.93 -1.46; Ru(s) -2.50 -5.80 -0.63"}}, "run_times": ["a search for a fragment's poses with the learned potential PET-MAD (86 atoms): 782 s on 16 vCPUs (Intel Xeon).", "a search for a step's saddles with the learned potential PET-MAD (86 atoms): 423 s on 16 vCPUs (AMD EPYC).", "rev-vdW-DF2 search for a saddle and its ends in our DFT code, with the learned potential PET-MAD choosing the steps (86 atoms): 840 s on 16 vCPUs (Intel Xeon).", "rev-vdW-DF2 relaxation of a slab in our DFT code (80 atoms): 45 s on 16 vCPUs (AMD EPYC).", "rev-vdW-DF2 single point on a slab in our DFT code, with a search for lower electronic states, 3 runs (80 to 86 atoms): 29 to 516 s each on 16 vCPUs (AMD EPYC).", "r²SCAN+rVV10 single point on a slab in our DFT code, with a search for lower electronic states, 2 runs (80 to 86 atoms): 156 to 352 s each on 16 vCPUs (AMD EPYC, Intel Xeon).", "optB88-vdW single point on a slab in our DFT code, with a search for lower electronic states, 2 runs (80 to 86 atoms): 54 to 133 s each on 16 vCPUs (AMD EPYC, Intel Xeon).", "RPBE single point on a slab in our DFT code, with a search for lower electronic states, 2 runs (80 to 86 atoms): 37 to 134 s each on 16 vCPUs (AMD EPYC, Intel Xeon).", "searches for saddles and their ends with a learned potential, and not DFT (86 atoms): 22 s on one shared H100.", "rev-vdW-DF2 force constants of an adsorbate by finite differences in our DFT code (86 atoms): 667 s on 16 vCPUs (AMD EPYC)."]}